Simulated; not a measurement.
{"material": "amorphous SiO₂/largely crystalline HfO₂ with an oxide layer of Tc", "family": "dipole layers between amorphous silica and largely crystalline hafnia", "design": {"dopant": "Tc", "codopant": null, "share": 50}, "added_cations_1e14_per_cm2": {"Tc": 7.26}, "method": "Learned potentials made this structure. NEP89 quenched the two films, and PET-MAD relaxed them, and then, with every mass set to 25 u, melted the middle of the stack at 5000 K, held it at 3200 K for 4.5 ps, cooled it to 1400 K in 9 ps and then to 100 K, and relaxed it. r²SCAN at 500 eV (PAW, Γ point, dipole correction) then relaxed it for up to 12 steps, towards 0.12 eV/Å. Atoms tagged 0 stayed where the potentials put them, and those tagged 2 moved as one body. The undoped stacks' and crystalline oxides' values were calculated beforehand in the DFT code, with the same PAW files. A threshold shift is the vacuum step of a blank, which is the same stack with a layer of HfO₂, less this stack's. In trials with Tc alone, no chain of bonds joined the silica to the hafnia in 8 of 11 cells. The shift of such a cell is that of two separate faces with the oxide between them, and not of a bonded gate stack.", "check_against_measurements": "This method missed its check: for six elements, differences between mean shifts were 0.32 V off, where 0.25 was allowed and predicting no change gives 0.44. That supports a large change's direction, and not its size. The other quantities are unchecked. No measured shift was compared for Tc.", "limits": "There is no silicon channel, gate metal or fixed charge, and the layer was put at the interface by hand. The potentials have no explicit long-range electrostatics. PET-MAD's energies favour large dipoles more than r²SCAN's do, so it probably exaggerates differences between layers. The slab's free faces can set its gap. The melt's height is fixed by an assumed volume for each oxide, which the added thickness mostly repeats.", "note": "This is one small glass. Its step scatters from glass to glass by 0.6 to 1.2 V, depending on the layer, so only the mean of many is a prediction. A state's shares are as the DFT code divides it among the atoms, and another division would give other shares.", "zero_of_the_shifts": "The blank only adds HfO₂ to HfO₂, which should shift nothing, yet its vacuum step lies 0.26 ± 0.05 V from that of the stack with no layer, for an unknown cause. So the zero of these shifts is unsure by about that much, and those from the blank were mostly more negative than the measured ones.", "left_out_of_the_mean_because": "the gap was under 0.2 eV", "r2SCAN": {"vacuum_step_hafnia_less_silica_eV": -1.915, "slab_gap_eV": 0.016, "highest_filled_state_shares": {"O": 0.58, "Si": 0.0, "Hf": 0.04, "Tc": 0.39}, "lowest_empty_state_shares": {"O": 0.47, "Si": 0.0, "Hf": 0.04, "Tc": 0.49}, "threshold_shift_V": 0.744, "largest_force_left_eV_per_angstrom": 0.073, "dopants": {"Tc": {"effective_coordination_number": 4.08, "oxygen_bond_angstrom": 1.75, "share_of_its_oxygens_on_Si": 0.0, "share_of_its_oxygens_on_Hf": 0.62}}, "Si_O_Si_bridges": 48, "oxygens_on_one_Si": 0, "O_O_bonds": 1}, "structure_from_the_learned_potentials": {"cell_angstrom": [10.5, 10.5, 32.0], "elements": "O O O O O Si Si O O O O O O O Si O O Si O O O Si Si Si Si O O Si O O O Si O Si O O O O O O O Si O O O Si O Si O O Si Si O O Si O Si O O Si Si O O O Si O Si O O Si O Si Hf Hf Hf Hf Hf O O O O Hf O O Hf O Hf Hf Hf O O O O Hf O Hf O O O O O O O O O O O O O O O Hf Hf O Hf O Hf O O O Hf O Hf O O O O Hf O Hf O Hf Hf Hf O O O O O O O O O Hf O O O O O O O O O Tc Tc O O O O Tc O O O Tc O O O O O O Tc O Tc Tc Tc O O O O O", "tags": "111011110011111000011110100010110000011011011000010000010010110001100001212121212122212122111222111222212211211212212212111122111111212212212211111111111111111111111111111111111111", "positions_angstrom": [[2.872, 8.597, 12.43], [2.339, 7.486, 10.115], [2.176, 4.601, 9.83], [6.349, 4.383, 5.562], [7.073, 8.942, 9.156], [3.096, 7.248, 11.532], [1.853, 4.504, 11.418], [4.692, 7.168, 11.254], [3.03, 7.819, 5.915], [0.044, 4.913, 8.293], [10.341, 0.302, 9.735], [8.031, 3.542, 11.887], [8.593, 9.89, 11.434], [6.098, 5.075, 11.306], [2.411, 10.057, 11.831], [4.617, 9.996, 6.083], [5.6, 1.878, 5.569], [1.66, 4.864, 8.349], [2.139, 3.711, 7.317], [2.404, 5.885, 12.114], [7.374, 7.487, 11.265], [6.526, 3.524, 11.275], [2.455, 8.809, 9.193], [7.954, 4.515, 5.827], [6.106, 6.568, 10.74], [3.749, 8.804, 8.264], [10.024, 2.492, 7.248], [2.183, 3.877, 5.696], [6.515, 2.926, 9.751], [4.959, 3.397, 7.642], [0.805, 10.177, 12.123], [9.504, 3.216, 11.284], [3.728, 3.622, 5.266], [8.817, 10.15, 5.963], [9.662, 0.844, 5.231], [1.021, 2.878, 5.101], [1.15, 9.013, 8.261], [5.381, 2.671, 12.077], [6.268, 6.504, 9.115], [2.187, 6.271, 7.754], [0.248, 4.23, 11.629], [3.908, 2.191, 11.53], [5.723, 0.973, 8.041], [9.508, 8.342, 9.64], [2.59, 10.039, 10.215], [6.803, 7.678, 8.114], [1.872, 5.429, 5.288], [10.202, 9.527, 8.745], [5.679, 7.827, 6.945], [3.405, 0.797, 12.202], [5.149, 3.364, 6.014], [10.038, 2.383, 5.621], [9.385, 9.998, 7.464], [8.171, 4.303, 7.442], [5.798, 0.552, 6.459], [4.079, 2.097, 9.892], [9.48, 3.697, 8.19], [8.848, 3.365, 5.081], [9.844, 1.753, 11.861], [4.233, 8.568, 6.75], [8.108, 8.682, 10.431], [9.288, 3.154, 9.679], [7.244, 10.468, 6.08], [8.555, 5.945, 5.31], [9.135, 7.288, 6.03], [2.753, 3.267, 11.925], [5.302, 2.337, 8.838], [8.223, 7.359, 7.388], [0.26, 7.228, 6.207], [1.817, 6.752, 6.243], [8.934, 8.699, 5.228], [10.008, 0.253, 11.327], [0.824, 1.323, 26.483], [7.762, 3.005, 21.6], [3.418, 3.074, 25.398], [2.344, 10.123, 21.586], [8.666, 6.573, 25.375], [5.493, 3.818, 17.067], [2.302, 4.822, 25.103], [8.853, 6.844, 23.077], [7.547, 4.824, 25.09], [5.302, 4.792, 22.903], [4.789, 3.078, 26.872], [7.231, 10.068, 26.908], [6.083, 1.322, 26.494], [0.538, 9.18, 20.904], [3.419, 6.575, 25.395], [4.126, 7.971, 19.469], [8.664, 10.073, 25.374], [1.975, 3.071, 26.919], [0.098, 0.886, 19.028], [1.102, 7.026, 22.593], [2.376, 4.749, 16.704], [6.084, 4.823, 26.492], [10.033, 3.073, 26.85], [0.828, 4.821, 26.485], [6.147, 6.664, 23.147], [3.794, 1.134, 21.217], [3.597, 6.452, 23.223], [4.828, 1.33, 24.913], [4.829, 8.324, 24.911], [7.232, 6.573, 26.906], [1.974, 6.574, 26.912], [9.539, 3.347, 20.305], [7.548, 8.323, 25.087], [10.076, 1.327, 24.893], [5.777, 7.797, 20.893], [9.017, 2.861, 23.146], [10.076, 8.327, 24.895], [2.363, 6.421, 20.188], [6.264, 3.039, 23.118], [6.085, 8.321, 26.49], [7.16, 9.389, 17.696], [7.232, 3.074, 26.908], [0.827, 8.324, 26.483], [8.875, 10.152, 23.213], [3.417, 10.076, 25.395], [4.788, 10.076, 26.867], [0.992, 10.049, 23.151], [1.973, 10.074, 26.916], [0.628, 9.316, 18.887], [6.986, 3.386, 19.376], [5.064, 1.304, 22.828], [9.906, 3.157, 17.643], [10.034, 6.574, 26.849], [4.788, 6.575, 26.871], [8.508, 8.597, 21.283], [4.931, 8.298, 22.777], [3.97, 4.804, 21.392], [7.49, 6.805, 21.579], [1.346, 9.651, 16.983], [2.901, 2.968, 21.157], [8.665, 3.074, 25.375], [10.267, 1.224, 22.836], [2.3, 1.326, 25.1], [10.076, 4.822, 24.897], [3.398, 8.336, 21.491], [2.303, 8.327, 25.102], [4.826, 4.828, 24.912], [1.527, 4.488, 21.981], [10.032, 10.079, 26.849], [7.547, 1.323, 25.097], [5.305, 5.704, 19.06], [10.088, 8.49, 22.703], [2.645, 9.453, 19.44], [0.346, 7.313, 18.524], [4.091, 6.037, 15.096], [7.175, 10.175, 19.677], [1.601, 1.97, 16.638], [3.562, 8.483, 15.665], [3.429, 2.898, 14.778], [9.126, 8.964, 18.31], [9.544, 5.602, 17.137], [5.509, 4.023, 18.726], [2.877, 6.486, 16.161], [8.434, 6.307, 19.637], [3.693, 2.947, 23.132], [8.957, 1.071, 21.206], [5.355, 8.837, 18.289], [0.05, 2.638, 19.081], [6.255, 9.902, 22.643], [1.628, 3.321, 19.37], [1.321, 1.656, 21.597], [7.6, 10.299, 21.326], [4.201, 3.094, 19.431], [7.152, 10.278, 15.915], [7.244, 0.755, 16.976], [7.711, 7.391, 17.156], [2.262, 0.147, 14.51], [6.98, 4.861, 21.551], [2.047, 3.279, 15.638], [3.899, 0.511, 16.679], [2.337, 6.033, 21.844], [9.118, 6.876, 18.128], [2.768, 9.998, 15.975], [3.224, 7.054, 17.81], [6.523, 1.449, 21.369], [1.438, 6.942, 15.428], [0.822, 3.634, 14.546], [3.747, 10.103, 23.266]]}, "structure_after_r2SCAN": {"cell_angstrom": [10.5, 10.5, 32.0], "elements": "O O O O O Si Si O O O O O O O Si O O Si O O O Si Si Si Si O O Si O O O Si O Si O O O O O O O Si O O O Si O Si O O Si Si O O Si O Si O O Si Si O O O Si O Si O O Si O Si Hf Hf Hf Hf Hf O O O O Hf O O Hf O Hf Hf Hf O O O O Hf O Hf O O O O O O O O O O O O O O O Hf Hf O Hf O Hf O O O Hf O Hf O O O O Hf O Hf O Hf Hf Hf O O O O O O O O O Hf O O O O O O O O O Tc Tc O O O O Tc O O O Tc O O O O O O Tc O Tc Tc Tc O O O O O", "tags": "111011110011111000011110100010110000011011011000010000010010110001100001212121212122212122111222111222212211211212212212111122111111212212212211111111111111111111111111111111111111", "positions_angstrom": [[2.875, 8.594, 12.429], [2.335, 7.493, 10.116], [2.18, 4.597, 9.83], [6.349, 4.383, 5.562], [7.072, 8.941, 9.158], [3.095, 7.244, 11.525], [1.857, 4.499, 11.414], [4.69, 7.161, 11.251], [3.03, 7.819, 5.915], [0.044, 4.913, 8.293], [10.347, 0.293, 9.745], [8.032, 3.528, 11.885], [8.599, 9.878, 11.442], [6.104, 5.068, 11.302], [2.414, 10.05, 11.828], [4.617, 9.996, 6.083], [5.6, 1.878, 5.569], [1.66, 4.864, 8.349], [2.139, 3.711, 7.317], [2.4, 5.883, 12.113], [7.372, 7.48, 11.26], [6.525, 3.516, 11.273], [2.455, 8.813, 9.19], [7.954, 4.515, 5.827], [6.103, 6.562, 10.735], [3.749, 8.804, 8.264], [10.024, 2.492, 7.248], [2.183, 3.877, 5.696], [6.51, 2.918, 9.754], [4.959, 3.397, 7.642], [0.81, 10.169, 12.138], [9.507, 3.205, 11.281], [3.728, 3.622, 5.266], [8.817, 10.15, 5.963], [9.662, 0.844, 5.231], [1.021, 2.878, 5.101], [1.15, 9.013, 8.261], [5.382, 2.663, 12.083], [6.262, 6.505, 9.113], [2.187, 6.271, 7.754], [0.256, 4.213, 11.641], [3.908, 2.185, 11.536], [5.723, 0.973, 8.041], [9.51, 8.339, 9.641], [2.594, 10.04, 10.217], [6.803, 7.678, 8.114], [1.872, 5.429, 5.288], [10.202, 9.527, 8.745], [5.679, 7.827, 6.945], [3.388, 0.798, 12.229], [5.149, 3.364, 6.014], [10.038, 2.383, 5.621], [9.385, 9.998, 7.464], [8.171, 4.303, 7.442], [5.798, 0.552, 6.459], [4.076, 2.087, 9.9], [9.48, 3.697, 8.19], [8.848, 3.365, 5.081], [9.846, 1.743, 11.862], [4.233, 8.568, 6.75], [8.11, 8.676, 10.428], [9.294, 3.148, 9.68], [7.244, 10.468, 6.08], [8.555, 5.945, 5.31], [9.135, 7.288, 6.03], [2.763, 3.27, 11.936], [5.296, 2.334, 8.837], [8.223, 7.359, 7.388], [0.26, 7.228, 6.207], [1.817, 6.752, 6.243], [8.934, 8.699, 5.228], [10.012, 0.242, 11.333], [0.801, 0.887, 26.816], [7.751, 2.575, 21.964], [3.396, 2.638, 25.731], [2.325, 9.724, 21.92], [8.644, 6.137, 25.708], [5.345, 3.505, 17.367], [2.28, 4.386, 25.435], [8.842, 6.419, 23.425], [7.524, 4.388, 25.423], [5.309, 4.372, 23.245], [4.767, 2.642, 27.204], [7.209, 9.632, 27.241], [6.061, 0.886, 26.827], [0.457, 8.983, 21.203], [3.397, 6.139, 25.728], [4.116, 7.545, 19.803], [8.642, 9.637, 25.707], [1.953, 2.635, 27.252], [0.029, 0.587, 19.253], [1.089, 6.682, 22.74], [2.419, 4.535, 16.792], [6.061, 4.387, 26.824], [10.011, 2.637, 27.183], [0.806, 4.385, 26.818], [6.139, 6.252, 23.472], [3.774, 0.735, 21.546], [3.576, 6.038, 23.556], [4.806, 0.894, 25.246], [4.806, 7.888, 25.244], [7.21, 6.138, 27.239], [1.952, 6.138, 27.244], [9.396, 2.975, 20.546], [7.526, 7.887, 25.42], [10.053, 0.891, 25.226], [5.77, 7.385, 21.22], [9.002, 2.436, 23.492], [10.054, 7.891, 25.228], [2.459, 5.997, 20.412], [6.242, 2.592, 23.456], [6.063, 7.885, 26.823], [7.08, 8.999, 18.008], [7.209, 2.638, 27.241], [0.805, 7.888, 26.815], [8.845, 9.721, 23.545], [3.394, 9.64, 25.727], [4.765, 9.64, 27.199], [0.983, 9.614, 23.494], [1.951, 9.638, 27.248], [0.638, 8.986, 19.203], [6.796, 3.076, 19.674], [5.044, 0.861, 23.154], [9.941, 2.905, 17.889], [10.012, 6.138, 27.182], [4.765, 6.139, 27.204], [8.528, 8.139, 21.584], [4.914, 7.872, 23.109], [4.01, 4.37, 21.722], [7.501, 6.38, 21.91], [1.452, 9.422, 17.299], [2.859, 2.572, 21.525], [8.642, 2.638, 25.708], [10.245, 0.778, 23.17], [2.278, 0.89, 25.433], [10.054, 4.386, 25.23], [3.373, 7.902, 21.82], [2.28, 7.891, 25.434], [4.804, 4.392, 25.245], [1.55, 4.125, 22.276], [10.009, 9.643, 27.181], [7.525, 0.887, 25.429], [5.115, 5.389, 19.373], [10.065, 8.063, 23.011], [2.612, 9.05, 19.797], [0.316, 6.998, 19.066], [4.277, 5.884, 15.362], [7.248, 9.688, 19.979], [1.642, 1.767, 16.731], [3.683, 8.297, 15.989], [3.486, 2.686, 14.887], [9.162, 8.575, 18.425], [9.61, 5.441, 17.4], [5.332, 3.699, 19.025], [2.977, 6.292, 16.335], [8.498, 5.848, 20.003], [3.672, 2.518, 23.47], [8.932, 0.699, 21.562], [5.275, 8.514, 18.624], [-0.028, 2.326, 19.349], [6.222, 9.481, 22.985], [1.531, 2.97, 19.722], [1.3, 1.266, 21.957], [7.573, 9.885, 21.631], [4.041, 2.727, 19.692], [7.002, 10.08, 16.34], [7.304, 0.438, 17.426], [7.548, 6.972, 17.713], [2.345, -0.089, 14.792], [6.983, 4.432, 21.908], [2.091, 3.061, 15.727], [3.955, 0.342, 16.981], [2.389, 5.668, 22.091], [9.108, 6.568, 18.515], [2.849, 9.803, 16.273], [3.184, 6.8, 18.012], [6.494, 1.022, 21.66], [1.603, 6.778, 15.503], [0.875, 3.422, 14.633], [3.724, 9.678, 23.597]]}, "run_times": ["melt and quench of 2 cells with the learned potential PET-MAD, 64 runs (180 atoms): 2,883 to 8,793 s each on 4 vCPUs (AMD EPYC, Intel Xeon).", "r²SCAN relaxation, 114 runs (180 atoms): 167 to 1,161 s each on 16 vCPUs (AMD EPYC, Intel Xeon).", "HSE06 single point, 4 runs (180 atoms): 916 to 1,909 s each on 16 vCPUs (AMD EPYC, Intel Xeon).", "r²SCAN relaxation (180 atoms): 895 s on 16 vCPUs (AMD EPYC)."]}